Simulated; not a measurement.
{"formula": "BiSbO4", "space_group": "Cmcm", "property": "band gap", "method": {"name": "HSE06, without phonons or spin–orbit coupling, but for the values that name the coupling", "program": "dft", "known_error": "In our tests on 31 oxides and halides of Zn, Cd, Ga, In, Ge, Sn or Sb, HSE06's gap was nearly always narrower than the measured one, by 0.55 eV on average."}, "notes": ["HSE06's band edges were sought on its k-mesh, at points where the ground state's bands lie at or near their edges, and where its own levels pointed to a narrower gap. So a place that symmetry doesn't fix is usually taken from those bands, and is only rough.", "The change that spin–orbit coupling makes to the gap is from HSE06 made self-consistent with it.", "Coordinates of k are in the reciprocal axes of the conventional cell."], "caution": "The crystal's structure or ground state is in some doubt; see the notes after the results.", "values": {"band_gap_eV": 3.34, "gap_type": "indirect", "valence_top_at": "near k = (0.46, 0.02, 0.04)", "conduction_bottom_at": "Γ", "least_direct_gap_eV": 3.85, "least_direct_gap_at": "Γ", "band_gap_with_spin_orbit_eV": 3.31, "least_direct_gap_with_spin_orbit_eV": 3.81}, "structure": {"cell": {"a": 3.937, "b": 14.983, "c": 5.556}, "sites": [["Bi", "4c", 0, 0.3125, 0.25], ["Sb", "4c", 0, 0.0873, 0.25], ["O", "4a", 0, 0, 0], ["O", "4c", 0, 0.6028, 0.25], ["O", "8f", 0, 0.1891, 0.0123]], "relaxed_in": "r²SCAN", "starting_structure": "a calculated one from the Open Quantum Materials Database"}, "ground_state": {"method": "r²SCAN", "program": "dft", "energy_above_hull_meV_per_atom": 82, "band_gap_eV": 2.39, "band_gap_with_spin_orbit_eV": 2.37, "magnetic_order": "none"}, "notes_on_the_results": {"notes": ["The remaining notes are on the crystal's structure and ground state.", "The crystal lies 82 meV per atom above another structure of this formula, a measured one (COD 1558107) in space group C2/c."]}, "run_times": {"this_property": ["HSE06 single point with band energies, 2 runs (12 atoms): 9 s (36 k-points, bands at 1 k-point) and 14 s (48 k-points, bands at 3 k-points) on 16 vCPUs (AMD EPYC).", "HSE06+SOC single point with band energies (12 atoms, 36 k-points, bands at 1 k-point): 59 s on 16 vCPUs (AMD EPYC).", "Together these used 22 vCPU-minutes."]}}